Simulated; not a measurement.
{"formula": "SrAg2CrF8", "space_group": "P2/m", "property": "band gap", "method": {"name": "HSE06, without phonons or spin–orbit coupling", "program": "dft", "known_error": "In our tests on 44 magnetic insulators of 3d metals, HSE06 missed the measured gap, mostly an edge of absorption, by 0.7 eV on average, and was usually too wide."}, "notes": ["The least direct gap is taken within one spin.", "HSE06 can hold up moments and open a false gap in a compound that is really a metal, as many with one d electron or a mixed valence are.", "Coordinates of k are in the reciprocal axes of the conventional cell.", "The remaining notes are on the crystal's structure and ground state.", "r²SCAN+U can choose the wrong magnetic order, or give one to a crystal that really has none."], "caution": "The crystal's structure or ground state is in some doubt; see the notes after the results.", "structure": {"cell": {"a": 4.473, "b": 7.099, "c": 5.353, "beta": 96.65}, "sites": [["Ag", "2i", 0, 0.2603, 0], ["Sr", "1g", 0.5, 0, 0.5], ["Cr", "1h", 0.5, 0.5, 0.5], ["F", "2m", 0.0156, 0, 0.2425], ["F", "2n", 0.1297, 0.5, 0.2826], ["F", "4o", 0.3945, 0.2987, 0.7114]], "relaxed_in": "r²SCAN+U (U = 1 eV on Cr)", "starting_structure": "a calculated one from the Alexandria database"}, "values": {"band_gap_eV": 0.45, "gap_type": "indirect", "valence_top_at": "zone-boundary point k = (0, 0.5, 0)", "conduction_bottom_at": "zone-boundary point k = (0, 0.5, 0.5)", "least_direct_gap_eV": 0.6, "least_direct_gap_at": "zone-boundary point k = (0, 0.5, 0)", "sizes_of_the_largest_moments_within_atomic_spheres_μB": {"Cr": 2.42, "Ag": 0.33, "F": 0.12}}, "ground_state": {"method": "r²SCAN+U", "program": "dft", "energy_above_hull_meV_per_atom": 48, "band_gap_eV": 0.0, "magnetic_order": "ferrimagnetic", "kind_of_order_is_decided_in_this_method": false}, "notes_on_the_results": {"notes": ["Both edges belong to the majority spin.", "The remaining notes are on the crystal's structure and ground state.", "The magnetic order is undecided, since the lowest states are too close to rank with confidence.", "The crystal comes out as a metal with its U, which suits insulators: a U favours moments, and an order of charges or orbitals that would open a gap can be missed."]}, "run_times": {"this_property": ["HSE06 single point with band energies, 3 runs (12 atoms, 90 k-points, spin-polarised): from 50 s to 64 s (both of those: bands at 8 k-points) on 16 vCPUs (AMD EPYC), summing to 2.9 min.", "PBEsol+U single point, 2 runs (12 atoms, 20 k-points, spin-polarised): 8 to 9 s each on 4 vCPUs (AMD EPYC).", "PBEsol+U search for the lowest filling of the orbitals (12 atoms, 20 k-points, spin-polarised, light settings): 21 s on 4 vCPUs (AMD EPYC).", "Together these used 49 vCPU-minutes."]}}